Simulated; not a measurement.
{"formula": "RbZr2(AsO4)3", "space_group": "R-3c", "property": "infrared spectrum", "method": {"name": "r²SCAN, from the harmonic vibrations at Γ and the Born charges", "program": "dft", "known_error": "In our tests of r²SCAN on 200 measured infrared and Raman lines of 41 crystals, half of the frequencies were within 1.6% and nine in ten within 7%, soft ones worst, but no intensity was compared with a measurement."}, "notes": ["By symmetry, the optical modes are 8A1g + 17Eg, seen in Raman spectra alone; 9A2u + 18Eu, seen in infrared spectra alone; and 9A1u + 9A2g, seen in neither.", "Only a few kinds of bond are examined in naming a mode's motion, so it may also stretch others.", "The lines are at their harmonic, transverse frequencies. Stability away from Γ wasn't calculated. Intensities are areas, averaged over directions and for a mole of the formula as it's written. A relative one has the largest as 100, and is null where symmetry forbids the line. Brackets give the direction of the field that is absorbed. Only the main shares of the kinetic energy are given.", "The remaining notes are on the crystal's structure and ground state.", "The gap in r²SCAN is typically 20 to 30% too narrow, by our tests."], "caution": "Some of these results are doubtful; see the notes after them.", "structure": {"cell": {"a": 9.046, "c": 25.158}, "sites": [["Rb", "6b", 0, 0, 0], ["Zr", "12c", 0, 0, 0.1491], ["As", "18e", 0.281, 0, 0.25], ["O", "36f", 0.03, 0.195, 0.9014], ["O", "36f", 0.0576, 0.2091, 0.197]], "relaxed_in": "r²SCAN", "starting_structure": "a calculated one from the Materials Project"}, "values": {"infrared_active_lines": 27, "strongest_line_cm-1": 814, "its_intensity_km_per_mol": 7194, "total_intensity_km_per_mol": 18209, "highest_polar_longitudinal_frequency_cm-1": 1009, "lines": [{"frequency_cm-1": 22, "symmetry": "A2g", "relative_intensity": null, "raman_active": false, "kinetic_energy": "O 97%", "motion": "turns AsO₄ groups"}, {"frequency_cm-1": 37, "symmetry": "Eu (⊥ c)", "relative_intensity": 0, "raman_active": false, "kinetic_energy": "Rb 92%"}, {"frequency_cm-1": 47, "symmetry": "Eu (⊥ c)", "relative_intensity": 0, "raman_active": false, "kinetic_energy": "Rb 88%"}, {"frequency_cm-1": 52, "symmetry": "Eg", "relative_intensity": null, "raman_active": true, "kinetic_energy": "O 82%, As 17%", "motion": "turns AsO₄ groups"}, {"frequency_cm-1": 86, "symmetry": "Eu (⊥ c)", "relative_intensity": 0, "raman_active": false, "kinetic_energy": "O 72%, As 22%"}, {"frequency_cm-1": 100, "symmetry": "A1u", "relative_intensity": null, "raman_active": false, "kinetic_energy": "Rb 83%"}, {"frequency_cm-1": 103, "symmetry": "Eg", "relative_intensity": null, "raman_active": true, "kinetic_energy": "O 66%, As 24%"}, {"frequency_cm-1": 109, "symmetry": "Eg", "relative_intensity": null, "raman_active": true, "kinetic_energy": "Zr 48%, O 27%, As 25%"}, {"frequency_cm-1": 112, "symmetry": "A1g", "relative_intensity": null, "raman_active": true, "kinetic_energy": "Zr 46%, As 34%, O 20%"}, {"frequency_cm-1": 114, "symmetry": "A2u (∥ c)", "relative_intensity": 0, "raman_active": false, "kinetic_energy": "O 61%, As 27%", "motion": "shifts AsO₄ groups"}, {"frequency_cm-1": 115, "symmetry": "A1g", "relative_intensity": null, "raman_active": true, "kinetic_energy": "O 83%", "motion": "turns AsO₄ groups"}, {"frequency_cm-1": 116, "symmetry": "A2u (∥ c)", "relative_intensity": 0, "raman_active": false, "kinetic_energy": "Rb 65%, O 29%"}, {"frequency_cm-1": 123, "symmetry": "A2g", "relative_intensity": null, "raman_active": false, "kinetic_energy": "As 53%, O 26%, Zr 21%", "motion": "shifts AsO₄ groups"}, {"frequency_cm-1": 127, "symmetry": "Eu (⊥ c)", "relative_intensity": 1, "raman_active": false, "kinetic_energy": "As 36%, O 32%, Zr 29%"}, {"frequency_cm-1": 129, "symmetry": "A2u (∥ c)", "relative_intensity": 0, "raman_active": false, "kinetic_energy": "O 64%, As 22%"}, {"frequency_cm-1": 131, "symmetry": "Eg", "relative_intensity": null, "raman_active": true, "kinetic_energy": "O 56%, As 37%", "motion": "shifts AsO₄ groups"}, {"frequency_cm-1": 145, "symmetry": "A1u", "relative_intensity": null, "raman_active": false, "kinetic_energy": "O 62%, As 24%"}, {"frequency_cm-1": 154, "symmetry": "Eg", "relative_intensity": null, "raman_active": true, "kinetic_energy": "O 69%, As 16%, Zr 15%", "motion": "turns AsO₄ groups"}, {"frequency_cm-1": 162, "symmetry": "A2g", "relative_intensity": null, "raman_active": false, "kinetic_energy": "O 71%, As 20%"}, {"frequency_cm-1": 188, "symmetry": "Eu (⊥ c)", "relative_intensity": 3, "raman_active": false, "kinetic_energy": "O 84%", "motion": "turns AsO₄ groups"}, {"frequency_cm-1": 198, "symmetry": "Eu (⊥ c)", "relative_intensity": 0, "raman_active": false, "kinetic_energy": "O 83%", "motion": "turns AsO₄ groups"}, {"frequency_cm-1": 217, "symmetry": "A2g", "relative_intensity": null, "raman_active": false, "kinetic_energy": "Zr 53%, O 34%"}, {"frequency_cm-1": 220, "symmetry": "Eu (⊥ c)", "relative_intensity": 2, "raman_active": false, "kinetic_energy": "Zr 52%, O 41%"}, {"frequency_cm-1": 220, "symmetry": "A1u", "relative_intensity": null, "raman_active": false, "kinetic_energy": "O 66%, Zr 27%"}, {"frequency_cm-1": 220, "symmetry": "A2u (∥ c)", "relative_intensity": 7, "raman_active": false, "kinetic_energy": "O 70%, Zr 27%"}, {"frequency_cm-1": 233, "symmetry": "Eg", "relative_intensity": null, "raman_active": true, "kinetic_energy": "O 49%, Zr 47%"}, {"frequency_cm-1": 241, "symmetry": "Eu (⊥ c)", "relative_intensity": 0, "raman_active": false, "kinetic_energy": "O 80%, As 16%"}, {"frequency_cm-1": 247, "symmetry": "A1g", "relative_intensity": null, "raman_active": true, "kinetic_energy": "O 76%, Zr 24%"}, {"frequency_cm-1": 252, "symmetry": "A1u", "relative_intensity": null, "raman_active": false, "kinetic_energy": "O 56%, Zr 36%"}, {"frequency_cm-1": 253, "symmetry": "Eg", "relative_intensity": null, "raman_active": true, "kinetic_energy": "O 82%, As 15%"}, {"frequency_cm-1": 272, "symmetry": "Eu (⊥ c)", "relative_intensity": 40, "raman_active": false, "kinetic_energy": "O 70%, Zr 28%"}, {"frequency_cm-1": 273, "symmetry": "A2u (∥ c)", "relative_intensity": 23, "raman_active": false, "kinetic_energy": "O 86%"}, {"frequency_cm-1": 283, "symmetry": "Eu (⊥ c)", "relative_intensity": 0, "raman_active": false, "kinetic_energy": "O 92%", "motion": "bends AsO₄ groups"}, {"frequency_cm-1": 283, "symmetry": "Eg", "relative_intensity": null, "raman_active": true, "kinetic_energy": "O 67%, Zr 23%"}, {"frequency_cm-1": 307, "symmetry": "Eg", "relative_intensity": null, "raman_active": true, "kinetic_energy": "O 79%", "motion": "bends AsO₄ groups"}, {"frequency_cm-1": 316, "symmetry": "A2g", "relative_intensity": null, "raman_active": false, "kinetic_energy": "O 66%, As 32%"}, {"frequency_cm-1": 338, "symmetry": "A1g", "relative_intensity": null, "raman_active": true, "kinetic_energy": "O 99%", "motion": "bends AsO₄ groups"}, {"frequency_cm-1": 341, "symmetry": "Eu (⊥ c)", "relative_intensity": 0, "raman_active": false, "kinetic_energy": "O 74%, As 23%", "motion": "bends AsO₄ groups"}, {"frequency_cm-1": 354, "symmetry": "A1u", "relative_intensity": null, "raman_active": false, "kinetic_energy": "O 75%, As 20%", "motion": "bends AsO₄ groups"}, {"frequency_cm-1": 357, "symmetry": "Eg", "relative_intensity": null, "raman_active": true, "kinetic_energy": "O 74%, As 25%", "motion": "bends AsO₄ groups"}, {"frequency_cm-1": 360, "symmetry": "Eu (⊥ c)", "relative_intensity": 3, "raman_active": false, "kinetic_energy": "O 71%, As 24%", "motion": "bends AsO₄ groups"}, {"frequency_cm-1": 361, "symmetry": "A1g", "relative_intensity": null, "raman_active": true, "kinetic_energy": "O 78%", "motion": "bends AsO₄ groups"}, {"frequency_cm-1": 369, "symmetry": "Eg", "relative_intensity": null, "raman_active": true, "kinetic_energy": "O 83%", "motion": "bends AsO₄ groups"}, {"frequency_cm-1": 369, "symmetry": "A2u (∥ c)", "relative_intensity": 0, "raman_active": false, "kinetic_energy": "As 46%, Zr 27%, O 27%"}, {"frequency_cm-1": 375, "symmetry": "A2g", "relative_intensity": null, "raman_active": false, "kinetic_energy": "O 70%, As 28%", "motion": "bends AsO₄ groups"}, {"frequency_cm-1": 378, "symmetry": "A1u", "relative_intensity": null, "raman_active": false, "kinetic_energy": "O 62%, Zr 23%", "motion": "bends AsO₄ groups"}, {"frequency_cm-1": 381, "symmetry": "Eu (⊥ c)", "relative_intensity": 0, "raman_active": false, "kinetic_energy": "O 45%, As 40%, Zr 15%", "motion": "bends AsO₄ groups"}, {"frequency_cm-1": 389, "symmetry": "A1u", "relative_intensity": null, "raman_active": false, "kinetic_energy": "O 84%", "motion": "bends AsO₄ groups"}, {"frequency_cm-1": 416, "symmetry": "Eg", "relative_intensity": null, "raman_active": true, "kinetic_energy": "O 52%, As 29%, Zr 18%", "motion": "bends AsO₄ groups"}, {"frequency_cm-1": 423, "symmetry": "A1g", "relative_intensity": null, "raman_active": true, "kinetic_energy": "O 60%, As 24%, Zr 16%", "motion": "bends AsO₄ groups"}, {"frequency_cm-1": 451, "symmetry": "A2u (∥ c)", "relative_intensity": 3, "raman_active": false, "kinetic_energy": "O 63%, As 36%", "motion": "bends AsO₄ groups"}, {"frequency_cm-1": 461, "symmetry": "Eg", "relative_intensity": null, "raman_active": true, "kinetic_energy": "O 62%, As 31%", "motion": "bends AsO₄ groups"}, {"frequency_cm-1": 481, "symmetry": "Eu (⊥ c)", "relative_intensity": 2, "raman_active": false, "kinetic_energy": "O 65%, As 26%", "motion": "bends AsO₄ groups"}, {"frequency_cm-1": 497, "symmetry": "A2g", "relative_intensity": null, "raman_active": false, "kinetic_energy": "O 65%, As 24%", "motion": "bends AsO₄ groups"}, {"frequency_cm-1": 814, "symmetry": "Eu (⊥ c)", "relative_intensity": 100, "raman_active": false, "kinetic_energy": "O 84%, As 16%", "motion": "stretches As–O antisymmetrically"}, {"frequency_cm-1": 819, "symmetry": "Eg", "relative_intensity": null, "raman_active": true, "kinetic_energy": "O 83%, As 17%", "motion": "stretches As–O antisymmetrically"}, {"frequency_cm-1": 823, "symmetry": "A1g", "relative_intensity": null, "raman_active": true, "kinetic_energy": "O 84%, As 16%", "motion": "stretches As–O antisymmetrically"}, {"frequency_cm-1": 828, "symmetry": "A2u (∥ c)", "relative_intensity": 51, "raman_active": false, "kinetic_energy": "O 84%, As 16%", "motion": "stretches As–O antisymmetrically"}, {"frequency_cm-1": 831, "symmetry": "Eu (⊥ c)", "relative_intensity": 12, "raman_active": false, "kinetic_energy": "O 85%, As 15%", "motion": "stretches As–O antisymmetrically"}, {"frequency_cm-1": 834, "symmetry": "Eg", "relative_intensity": null, "raman_active": true, "kinetic_energy": "O 86%", "motion": "stretches As–O antisymmetrically"}, {"frequency_cm-1": 842, "symmetry": "A2g", "relative_intensity": null, "raman_active": false, "kinetic_energy": "O 84%, As 16%", "motion": "stretches As–O antisymmetrically"}, {"frequency_cm-1": 845, "symmetry": "Eu (⊥ c)", "relative_intensity": 1, "raman_active": false, "kinetic_energy": "O 85%, As 15%", "motion": "stretches As–O antisymmetrically"}, {"frequency_cm-1": 846, "symmetry": "Eg", "relative_intensity": null, "raman_active": true, "kinetic_energy": "O 85%, As 15%", "motion": "stretches As–O antisymmetrically"}, {"frequency_cm-1": 938, "symmetry": "Eg", "relative_intensity": null, "raman_active": true, "kinetic_energy": "O 98%", "motion": "stretches As–O symmetrically"}, {"frequency_cm-1": 939, "symmetry": "Eu (⊥ c)", "relative_intensity": 0, "raman_active": false, "kinetic_energy": "O 99%", "motion": "stretches As–O symmetrically"}, {"frequency_cm-1": 943, "symmetry": "A1u", "relative_intensity": null, "raman_active": false, "kinetic_energy": "O 97%", "motion": "stretches As–O symmetrically"}, {"frequency_cm-1": 972, "symmetry": "A1g", "relative_intensity": null, "raman_active": true, "kinetic_energy": "O 100%", "motion": "stretches As–O symmetrically"}, {"frequency_cm-1": 1001, "symmetry": "A2u (∥ c)", "relative_intensity": 1, "raman_active": false, "kinetic_energy": "O 87%", "motion": "stretches As–O antisymmetrically"}, {"frequency_cm-1": 1001, "symmetry": "A1u", "relative_intensity": null, "raman_active": false, "kinetic_energy": "O 87%", "motion": "stretches As–O antisymmetrically"}, {"frequency_cm-1": 1009, "symmetry": "A2g", "relative_intensity": null, "raman_active": false, "kinetic_energy": "O 86%", "motion": "stretches As–O antisymmetrically"}]}, "ground_state": {"method": "r²SCAN", "program": "dft", "energy_above_hull_meV_per_atom": 0, "magnetic_order": "none"}, "notes_on_the_results": {"notes": ["The Born charges, as means over directions and each element's atoms, are 1.27 for Rb, 5.85 for Zr, 4.15 for As and −2.12 for O. A line's dipole needn't follow from the mean Born charges, since their principal values run from −4.27 to −1.08 for O.", "The lowest vibration at Γ, at 22 cm⁻¹, is too near zero to tell whether the crystal would distort."]}, "run_times": {"this_property": ["r²SCAN DFPT Γ-point phonons, permittivity and Born charges with their ground state (36 atoms, 16 k-points, further k-points of its own for the field's response): 1.7 min on 16 vCPUs (AMD EPYC)."]}}